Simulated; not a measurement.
{"formula": "Ba3Zn11", "space_group": "Immm", "property": "electric field gradients and quadrupole couplings", "method": {"name": "r²SCAN", "program": "dft", "known_error": "In our tests on 74 crystals, 83 quadrupole couplings of various elements lay typically 10% from the measured ones, and within 25% four times in five, though small ones can be far off."}, "notes": ["The gradients are for atoms at rest. Vzz is the tensor's principal value of largest size. A coupling is the size of eQVzz/h, for the isotope's tabulated quadrupole moment Q (Stone, IAEA, INDC(NDS)-0833, 2021). A site's number counts its element's sites in the structure's order."], "caution": "Some of these results are doubtful; see the notes after them.", "structure": {"cell": {"a": 4.428, "b": 9.119, "c": 15.772}, "sites": [["Ba", "2a", 0, 0, 0], ["Ba", "4i", 0, 0, 0.2771], ["Zn", "2d", 0.5, 0, 0.5], ["Zn", "4h", 0, 0.1566, 0.5], ["Zn", "8l", 0, 0.2968, 0.1085], ["Zn", "8l", 0, 0.3483, 0.3701]], "relaxed_in": "r²SCAN", "starting_structure": "a guess, made by putting other elements into a known structure and scaling its cell"}, "values": {"sites": {"Ba1": {"Vzz_1e21_V_per_m2": -4.11, "asymmetry": 0.05, "isotope": "137Ba", "quadrupole_coupling_size_MHz": 23.5, "highest_NQR_line_MHz": 11.7}, "Ba2": {"Vzz_1e21_V_per_m2": 4.61, "asymmetry": 0.88, "isotope": "137Ba", "quadrupole_coupling_size_MHz": 26.3, "highest_NQR_line_MHz": 14.8}, "Zn1": {"Vzz_1e21_V_per_m2": -0.72, "asymmetry": 0.91, "Vzz_axis": "along c", "isotope": "67Zn", "quadrupole_coupling_size_MHz": 2.13, "highest_NQR_line_MHz": 0.572}, "Zn2": {"Vzz_1e21_V_per_m2": 1.27, "asymmetry": 0.73, "Vzz_axis": "along c", "isotope": "67Zn", "quadrupole_coupling_size_MHz": 3.74, "highest_NQR_line_MHz": 1.03}, "Zn3": {"Vzz_1e21_V_per_m2": 7.59, "asymmetry": 0.1, "Vzz_axis": "at 89° to its shortest bond (to Zn)", "isotope": "67Zn", "quadrupole_coupling_size_MHz": 22.4, "highest_NQR_line_MHz": 6.71}, "Zn4": {"Vzz_1e21_V_per_m2": 7.61, "asymmetry": 0.48, "Vzz_axis": "at 88° to its shortest bond (to Zn)", "isotope": "67Zn", "quadrupole_coupling_size_MHz": 22.5, "highest_NQR_line_MHz": 6.46}}}, "ground_state": {"method": "r²SCAN", "program": "dft", "energy_above_hull_meV_per_atom": 88, "magnetic_order": "none"}, "notes_on_the_results": {"notes": ["At Zn1, a coarser mesh of k-points changes the gradient by 13%.", "At Ba1 and Ba2, a coarser mesh of k-points may change the gradient by up to a quarter, or by 0.04 × 10²¹ V/m² where it is small.", "Where the asymmetry is near 1, Vzz's sign and axis say little.", "The remaining notes are on the crystal's structure and ground state.", "The crystal's relaxation moved far from the starting structure.", "Started from a learned potential's guess instead, DFT relaxes the crystal into another form, with space group Immm and 22.56 Å³ per atom, which is 26 meV per atom lower.", "Another structure of this formula, one from Alexandria in space group Immm too but with its atoms arranged differently, lies 25 meV per atom below the crystal."]}, "run_times": {"this_property": ["r²SCAN single point with electric field gradients, 2 runs (14 atoms): 13 s (288 k-points) and 22 s (640 k-points) on 16 vCPUs (AMD EPYC)."]}}